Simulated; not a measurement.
{"formula": "Ca12Al14O33", "space_group": "I-4", "property": "the electronic and static permittivities, Born charges and optical vibrations at Γ", "method": {"name": "the dielectric response, starting from the crystal as relaxed in B3LYP", "program": "our DFT code", "run_in": "B3LYP", "as_run": ["Our DFT code calculated the response to a field and the vibrations at Γ by perturbation theory in B3LYP, for the relaxed crystal. The force constants come from a coarser k-mesh than usual, and are corrected by the change that r²SCAN shows between the two."], "by_quantity": ["birefringence: B3LYP, of the electrons alone, at long wavelengths; in size", "refractive index: B3LYP, of the electrons alone, at long wavelengths"], "in_general": "Perturbation theory gives the electronic permittivity and, except in most magnets, the Born charges. Where it can't take the ground state's functional, another stands in. Harmonic vibrations give the ions' part. Against measurements, r²SCAN's electronic permittivity was typically 5% off (HSE06's 2%), at worst 31% high or 66% low, and the top frequency 3%. Across 120 crystals, r²SCAN's static permittivity was typically 4% off below 20, and 21% above. Our DFT code gives the electrons' response and force constants. A repeat uses VASP. Our own scripts take slopes where runs give only forces or Berry phases, impose symmetry and sum rules, find the modes, and apply Gonze and Lee's formulas.", "caveats": ["The real crystal has an extra oxide ion in a sixth of its cages, at random. This is an ordered model of it."]}, "notes": ["Our DFT code calculated the response to a field and the vibrations at Γ by perturbation theory in B3LYP, for the relaxed crystal. The force constants come from a coarser k-mesh than usual, and are corrected by the change that r²SCAN shows between the two."], "values": {"electronic_permittivity": 2.56, "static_permittivity": 10.0, "refractive_index": 1.601, "birefringence": 0.007, "lowest_optical_vibration_at_Γ_in_cm⁻¹": 61, "highest_vibration_at_Γ_without_the_longitudinal_shift_in_cm⁻¹": 919, "highest_vibration_at_Γ_with_the_longitudinal_shift_in_cm⁻¹": 921}, "structure": {"cell": {"a": 12.076, "c": 11.972}, "sites": [["Ca", "4e", 0, 0, 0.3231], ["Ca", "4f", 0, 0.5, 0.5145], ["Ca", "8g", 0.1112, 0.2466, 0.1231], ["Ca", "8g", 0.1357, 0.7536, 0.6234], ["Al", "2a", 0, 0, 0], ["Al", "2c", 0, 0.5, 0.25], ["Al", "8g", 0.0167, 0.7695, 0.8566], ["Al", "8g", 0.0182, 0.7299, 0.3926], ["Al", "8g", 0.126, 0.2505, 0.6255], ["O", "2b", 0, 0, 0.5], ["O", "8g", 0.0353, 0.1932, 0.7232], ["O", "8g", 0.0373, 0.3075, 0.5249], ["O", "8g", 0.0572, 0.5972, 0.3409], ["O", "8g", 0.0587, 0.8933, 0.9206], ["O", "8g", 0.0669, 0.3173, 0.936], ["O", "8g", 0.069, 0.1948, 0.3077], ["O", "8g", 0.1473, 0.7116, 0.8171], ["O", "8g", 0.1531, 0.7799, 0.4265]], "relaxed_in": "B3LYP", "starting_structure": "a calculated one from the Alexandria database"}, "notes_on_the_results": {"notes": ["Electronic permittivity ε∞, with the ions held: 2.56 in the plane of a and b and 2.58 along c, with a mean of 2.56. Well below the gap and above the vibrations, the mean gives a refractive index of 1.601, and the birefringence is 0.007, with the higher index for a field along c.", "Born charges in e, as means over directions, with their range over an element's sites: Ca +2.17 to +2.26, Al +2.46 to +2.58, O −2.17 to −1.83.", "Static permittivity, with the ions free and the cell held: 11.6 in the plane of a and b and 6.76 along c, with a mean of 9.99. Of the 7.42 that the ions add to the mean, 2.78 comes from the vibration at 61 cm⁻¹ (kinetic energy 72% O and 23% Ca). The polar vibrations' mean frequency, weighted by what each adds and taken over inverse squares, is 91 cm⁻¹.", "Optical vibrations at Γ, without the longitudinal shift, run from 61 to 919 cm⁻¹, and number 174. The lowest one's kinetic energy is 72% O and 23% Ca, and the highest one's 74% O and 26% Al. With the field that a long polar wave brings, the highest frequency in any direction is 921 cm⁻¹."]}, "run_times": {"this_calculation": ["Our DFT code, B3LYP DFPT Γ-point phonons with their ground state (59 atoms, 4 k-points): 2.4 h on 32 vCPUs (Intel Xeon).", "Our DFT code, r²SCAN DFPT Γ-point phonons with their ground state, 2 runs (59 atoms): 84 s (4 k-points) and 6.5 min (3×3×3 k-mesh) on 16 vCPUs (AMD EPYC).", "Our DFT code, B3LYP single point (59 atoms, 4 k-points): 57 s on 16 vCPUs (AMD EPYC).", "Our DFT code, B3LYP DFPT permittivity and Born charges with their ground state (59 atoms, 4 k-points): 9.1 min on 32 vCPUs (Intel Xeon).", "Together these used 85 vCPU-hours."]}}